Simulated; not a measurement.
{"formula": "C12H10N2", "space_group": "Pc", "property": "Bader charges", "method": {"name": "r²SCAN+rVV10, with Bader's analysis of the density", "program": "our DFT code", "known_error": "In our tests on over 100 crystals, our DFT code's and VASP's mean charges of an element differed by 0.01 e in the median, and by about 0.3 e at most, in perchlorates, where our DFT code's match a calculation with all the electrons."}, "notes": ["Sites are numbered by element in the order of the structure's list, and are given only where an element's atoms differ by 0.05 e or more.", "A Bader charge is not an oxidation state: in a salt it's usually smaller, and in an alloy it also counts how the atoms share the space.", "Our own script averages the atoms' charges, and gives any maximum of the density on a bond between two like atoms of a non-metal or metalloid to those atoms.", "The remaining notes are on the crystal's structure and ground state.", "In a crystal of molecules, the gap in r²SCAN+rVV10 was typically 35 to 45% narrower than by G₀W₀ in our tests."], "caution": "The crystal's structure or ground state is in some doubt; see the notes after the results.", "values": {"mean_charges_e": {"C": 0.16, "H": 0.06, "N": -1.29}, "charges_of_unlike_sites_e": {"C1": 0.56, "C2": -0.05, "C3": 0.53, "C4": 0.0, "C5": -0.04, "C6": -0.03, "C7": -0.04, "C8": -0.04, "C9": -0.01, "C10": -0.03, "C11": 0.59, "C12": 0.55, "H1": 0.11, "H2": 0.05, "H3": 0.07, "H4": 0.06, "H5": 0.07, "H6": 0.04, "H7": 0.09, "H8": 0.03, "H9": 0.06, "H10": 0.02}, "mean_basin_volumes_Å3": {"C": 10.4, "H": 6.5, "N": 17.2}}, "structure": {"cell": {"a": 7.307, "b": 5.376, "c": 13.189, "beta": 118.21}, "sites": [["C", "2a", 0, 0.0232, 0], ["C", "2a", 0.0914, -0.0017, 0.9292], ["C", "2a", 0.1724, 0.3822, 0.0777], ["C", "2a", 0.2336, 0.1786, 0.934], ["C", "2a", 0.2727, 0.3758, 0.0112], ["C", "2a", 0.33, 0.1547, 0.8598], ["C", "2a", 0.4803, 0.3062, 0.8642], ["C", "2a", 0.5637, 0.1063, 0.7166], ["C", "2a", 0.5841, 0.2962, 0.794], ["C", "2a", 0.6772, 0.1204, 0.6573], ["C", "2a", 0.7186, 0.4921, 0.8045], ["C", "2a", 0.8047, 0.3261, 0.6746], ["H", "2a", 0.0502, 0.1565, 0.3694], ["H", "2a", 0.2021, 0.5345, 0.1377], ["H", "2a", 0.2718, 0.003, 0.7978], ["H", "2a", 0.3779, 0.5257, 0.0195], ["H", "2a", 0.4634, -0.0521, 0.7043], ["H", "2a", 0.5337, 0.4569, 0.9268], ["H", "2a", 0.6716, -0.0281, 0.6003], ["H", "2a", 0.7381, 0.3572, 0.3638], ["H", "2a", 0.8954, 0.3447, 0.6294], ["H", "2a", 0.8879, 0.1139, 0.4964], ["N", "2a", 0.0373, 0.2095, 0.074], ["N", "2a", 0.8253, 0.4892, 0.2469]], "relaxed_in": "r²SCAN+rVV10", "starting_structure": "a measured one from the Crystallography Open Database"}, "ground_state": {"method": "r²SCAN+rVV10", "program": "our DFT code", "energy_above_hull_meV_per_atom": 220, "magnetic_order": "none"}, "notes_on_the_results": {"notes": ["The remaining notes are on the crystal's structure and ground state.", "The crystal's relaxation moved far from the starting structure.", "Its volume ends 5% smaller and its cell's b ends 6% shorter than in the measured structure from which it began. The calculation leaves out thermal and zero-point expansion."]}, "run_times": {"this_property": ["Our DFT code, r²SCAN+rVV10 single point with Bader charges (48 atoms, 105 k-points): 37 s on 16 vCPUs (Intel Xeon)."]}}